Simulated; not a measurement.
{"formula": "RbC4N5", "space_group": "P2_1/c", "property": "point defect", "of": {"defect": "N vacancy", "site": ["N", "4e", 0.1169, 0.6346, 0.9139]}, "method": {"name": "r²SCAN supercell at one k-point, searched from several starting structures in PBEsol, corrected for its size, and set against HSE06's band edges", "program": "VASP 6.6.1, with our DFT code for the band edges and the permittivity, and pydefect 0.10.1 for the correction", "known_error": "Seven anion vacancies' levels were 0.6 eV from measured ones on average; formation energies were 0.5 eV off for Schottky and Frenkel pairs, nearly all in halides, and a like calculation of neutral oxygen vacancies was 0.8 eV off."}, "notes": ["The remaining notes are on the crystal's structure and ground state.", "The gap in r²SCAN is typically 20 to 30% too narrow, by our tests."], "caution": "Some of these results are doubtful; see the notes after them.", "structure": {"cell": {"a": 9.424, "b": 10.64, "c": 7.069, "beta": 102.88}, "sites": [["Rb", "4e", 0.1806, 0.1486, 0.4316], ["C", "4e", 0.1922, 0.5445, 0.4852], ["C", "4e", 0.1938, 0.6764, 0.4755], ["C", "4e", 0.3075, 0.7396, 0.0478], ["C", "4e", 0.4516, 0.7367, 0.6467], ["N", "4e", 0.0765, 0.7458, 0.3923], ["N", "4e", 0.1169, 0.6346, 0.9139], ["N", "4e", 0.192, 0.064, 0.9955], ["N", "4e", 0.2548, 0.6224, 0.0066], ["N", "4e", 0.4297, 0.2182, 0.7711]], "relaxed_in": "r²SCAN", "starting_structure": "a measured one from the Crystallography Open Database"}, "values": {"stable_charges": null, "transition_levels": null, "formation_energy_with_fermi_level_at_valence_band_top_eV": null, "formation_energy_with_fermi_level_in_mid_gap_eV": null}, "ground_state": {"method": "r²SCAN", "program": "our DFT code", "energy_above_hull_meV_per_atom": 294, "magnetic_order": "none"}, "notes_on_the_results": {"notes": ["Charges from +3 to −1 were calculated, in a supercell of 80 atoms whose images lie 10.4 Å apart. There, at one mean-value k-point, away from Γ, VASP relaxed 16 defect structures with PBEsol, and then, with r²SCAN, the best at each charge that the defect held. A relaxation stops, often at its first step in the second functional, once it is predicted to gain under 4 meV more in the first or 8 meV in the second, and that gain is counted. One that runs out of steps may have up to 50 meV left. The size correction (after Kumagai and Oba) uses a static permittivity of 3.8 to 4.1 by axis. Of three sites it is on the one that is lowest at a charge of +1, by 0.24 and 1.33 eV in PBEsol. Its other charges were started only there, and on another site its levels may differ. Of the five sites that N has, only three were calculated.", "The band edges are HSE06's, by our DFT code, 5.0 eV apart. Aligned by the mean electrostatic potential, HSE06's valence-band top lies 0.39 eV below r²SCAN's, and its conduction-band bottom 0.43 eV above r²SCAN's, whose gap is 4.17 eV with the supercell's settings. Unless it is said below, a deep level stays put while those edges move, so its depth changes by that edge's shift.", "The defect's levels aren't settled, since at a charge of +3 the whole cell rearranged. Started from the same rearrangement, the perfect supercell gains nothing that matters in PBEsol, so the rearrangement is the defect's own, and reaches too far for this cell.", "The study goes on without counting those runs of the defect, so none of the numbers below is settled. That leaves no calculated state at a charge of +3, though one there may be stable. It may lie far lower, so any formation energy below may be far too high, and any charge beyond those that were calculated is a guess. As the Fermi level rises through the gap, the defect's charge goes from +1 to 0, then −1. (+1/0) lies 1.23 eV above the valence-band top and 3.76 eV below the conduction-band bottom. (0/−1) lies 3.71 eV above the valence-band top and 1.28 eV below the conduction-band bottom.", "At a charge of +1, its 2 nearest N (at first 1.33 Å away) move by up to 0.4 Å inwards, and two N have formed a bond of 1.60 Å. At a charge of 0, with one unpaired electron and 89% of the atoms' spin on four N and two C, its 2 nearest N (at first 1.33 Å away) move by 0.1 to 0.6 Å inwards, and two N have formed a bond of 1.48 Å. At a charge of −1, its 2 nearest N (at first 1.33 Å away) move by 0.1 to 0.7 Å inwards, and two N have formed a bond of 1.40 Å.", "Formation energy, not settled: 2.71 eV with the Fermi level in mid-gap (1.48 eV at the valence-band top and 1.43 eV at the conduction-band bottom), with a chemical potential, counted from the element at 0 K, of 0.00 eV for N. By these energies the crystal can't form from N₂ at 1000 K and 1 bar (−1.03 eV for N), so, of the growths that its competing phases allow, the one that needs the least of that gas is taken, whether or not it is the best. These energies put the crystal 290 meV per atom above its competing phases of other formulas, so it is taken as level with them, which narrows the chemical potentials' range or fixes them.", "At a charge of −1 the defect can capture a hole from the valence-band top, which frees 3.71 eV. Its luminescence isn't settled, since its levels aren't, so these numbers are only for information. The atoms then move, by 3.2 amu^½ Å in mass-weighted distance, and give 0.69 eV to phonons, so the emission peaks at 3.02 eV. Of that relaxation, 0.28 eV is the correction for the cell's size, mostly for the ions' polarisation beyond it. The motion and its forces are only those within the cell. By the forces that set off that motion, the phonons' mean energy is 120 meV, and so the Huang–Rhys factor is 5.7. That makes the band 0.68 eV wide at half its height in the cold, and 0.68 eV at 300 K. The two states' parabolas cross 3.3 eV up, which is the classical barrier to capture without light. Any error in HSE06's gap passes into these energies.", "At a charge of +3 at least one starting structure didn't settle, or rearranged the whole cell, and is left out.", "These further numbers aren't settled. A state at a charge of +3 isn't counted, since the whole cell rearranged. If it is counted, then by r²SCAN's own states, at +3, +1, 0 and −1, the uncounted state at a charge of +3 misses being stable by 0.34 eV."]}, "run_times": {"this_property": ["Our DFT code, r²SCAN single point (40 atoms, 20 k-points): 16 s on 4 vCPUs (Intel Xeon 6975P-C).", "Our DFT code, HSE06 single point with band energies (40 atoms, 12 k-points, bands at 1 k-point): 2.2 min on 32 vCPUs (AMD EPYC).", "Our DFT code, r²SCAN single point with band energies (40 atoms, 36 k-points, bands at 4 k-points): 7 s on 16 vCPUs (AMD EPYC).", "Our DFT code, r²SCAN DFPT Γ-point phonons, permittivity and Born charges with their ground state (40 atoms, 20 k-points, further k-points of its own for the field's response): 2.6 min on 16 vCPUs (AMD EPYC).", "pydefect, finite-size charge corrections, 18 runs: 2 to 3 s each on 4 vCPUs, summing to 37 s.", "Its runs, timed or not, include those on the perfect crystal, and any on an element, but not those behind its hull of competing phases."]}}